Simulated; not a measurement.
{"formula": "U3Co2Ge7", "space_group": "Cmmm", "property": "Bader charges", "method": {"name": "r²SCAN, with Bader's analysis of the density", "program": "our DFT code", "known_error": "In our tests on over 100 crystals, our DFT code's and VASP's mean charges of an element differed by 0.01 e in the median, and by about 0.3 e at most, in perchlorates, where our DFT code's match a calculation with all the electrons."}, "notes": ["Sites are numbered by element in the order of the structure's list, and are given only where an element's atoms differ by 0.05 e or more.", "A Bader charge is not an oxidation state: in a salt it's usually smaller, and in an alloy it also counts how the atoms share the space.", "Our own script averages the atoms' charges, and gives any maximum of the density on a bond between two like atoms of a non-metal or metalloid to those atoms.", "Electrons between the atoms, as in an electride, count as an atom's unless the density has a maximum there.", "The values leave out spin–orbit coupling.", "The remaining notes are on the crystal's structure and ground state.", "A partly filled 5f shell has several states in r²SCAN, and a calculation can end in one that is up to 0.1 eV per atom above the lowest, with another gap and another ranking of the magnetic orders. In our tests, r²SCAN's volumes for metals with moments on uranium ran from 4% too small to 7% too large.", "DFT can miss strong correlation in the 5f bands of uranium, so the real states at the Fermi level may be quite different.", "r²SCAN can give a metal moments that are too large, or that the real one lacks, and can choose the wrong order."], "caution": "The crystal's structure or ground state is in some doubt; see the notes after the results.", "values": {"mean_charges_e": {"U": 1.45, "Co": -0.48, "Ge": -0.48}, "charges_of_unlike_sites_e": {"U1": 1.41, "U2": 1.47, "Ge1": -0.47, "Ge2": -0.79, "Ge3": -0.31, "Ge4": -0.35}, "mean_basin_volumes_Å3": {"U": 20.9, "Co": 13.3, "Ge": 18.4}}, "structure": {"cell": {"a": 4.115, "b": 25.443, "c": 4.163}, "sites": [["U", "2a", 0, 0, 0], ["U", "4j", 0, 0.3165, 0.5], ["Co", "4i", 0, 0.129, 0], ["Ge", "2c", 0.5, 0, 0.5], ["Ge", "4i", 0, 0.2196, 0], ["Ge", "4i", 0, 0.4125, 0], ["Ge", "4j", 0, 0.0883, 0.5]], "relaxed_in": "r²SCAN", "starting_structure": "a calculated one from the Materials Project"}, "ground_state": {"method": "r²SCAN", "program": "our DFT code", "energy_above_hull_meV_per_atom": 0, "magnetic_order": "antiferromagnetic"}, "notes_on_the_results": {"notes": ["The remaining notes are on the crystal's structure and ground state.", "The ground state's moments on uranium are the spins alone, without the orbital moments that spin–orbit coupling brings. The real moments on uranium, and their order, may be quite different, and in many such metals they vanish.", "In its magnetic order, a distortion strains the crystal by up to 0.4% and shifts atoms by up to 0.04 Å, which is averaged out in the structure that is given."]}, "run_times": {"this_property": ["Our DFT code, r²SCAN single point with Bader charges (24 atoms, 225 k-points, spin-polarised): 9.3 min on 16 vCPUs (AMD EPYC)."]}}